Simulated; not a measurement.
{"formula": "AgAu2Zn6", "space_group": "C2/m", "property": "relaxed structure and formation energy", "method": {"name": "r²SCAN", "program": "dft", "known_error": "On alloys and other crystals with few anions or none in our tests, it missed measured formation enthalpies by 0.05 eV per atom and volumes by 1.5% on average. Its competing phases and elements may have used any of our builds. Put on one zero, their energies agreed within 0.13 meV per atom in nine of ten, but about one magnetic run in fifty ended in another state."}, "notes": ["A learned potential took the relaxation's first steps, and DFT finished it. No distortion of lower symmetry was looked for, except any that an order of spins or orbitals brings, so the crystal may be unstable against one.", "The values with spin–orbit coupling rest on a further run, with no atom moved. All the others leave it out.", "The hull is built from a list of measured and predicted phases of these elements, in the same method. Most of those were relaxed by a learned potential and then loosely by DFT, which in a few left the potential's cell as it was.", "In our tests the cohesive energies of 22 transition metals missed by 0.4 eV per atom on average, and a compound carries its elements' errors in proportion.", "The states at the Fermi level are averaged over about 0.1 eV.", "A label such as Zn1 counts that element's sites, in the structure's order.", "The formation energy is relative to fcc Ag, fcc Au and hcp Zn.", "Our list of phases has no other structure of this formula, so none was compared."], "caution": "Some of these results are doubtful; see the notes after them.", "values": {"formation_energy_eV_per_atom": -0.11, "energy_above_hull_meV_per_atom": 51, "cohesive_energy_eV_per_atom": 2.17, "band_gap_eV": 0.0, "states_at_fermi_level_per_eV_per_atom": 0.22, "unenhanced_sommerfeld_coefficient_mJ_per_K2_per_mol_of_atoms": 0.53, "density_g_per_cm3": 10.87, "volume_Å3_per_atom": 15.17, "magnetic_order": "none", "formation_energy_with_spin_orbit_eV_per_atom": -0.119, "band_gap_with_spin_orbit_eV": 0.0, "states_at_fermi_level_with_spin_orbit_per_eV_per_atom": 0.23, "dimensions_of_bonding": 3, "is_polar": false, "nearest_neighbours_Å": {"Zn–Zn": 2.63, "Au–Zn": 2.64, "Ag–Zn": 2.65}, "neighbours": {"Ag": "8 Zn (2 at 2.65, 2 at 2.74 and 4 at 2.75 Å) and 2 Au at 3.00 Å", "Au": "9 Zn at 2.64 to 2.80 Å and 1 Ag at 3.00 Å", "Zn1": "6 Zn at 2.63 to 2.90 Å, 3 Au (2 at 2.70 and 1 at 2.76 Å) and 1 Ag at 2.74 Å", "Zn2": "4 Au (1 at 2.64, 1 at 2.73 and 2 at 2.75 Å), 3 Ag (1 at 2.65 and 2 at 2.75 Å) and 3 Zn (1 at 2.69, 1 at 2.90 and 1 at 3.00 Å)", "Zn3": "8 Zn at 2.67 to 2.80 Å and 2 Au at 2.69 and 2.80 Å"}, "lowest_mixture_of_other_formulas": [{"formula": "AuZn3", "space_group": "Pm-3n", "share_of_atoms": 0.741, "formation_energy_eV_per_atom": -0.18, "structure_is_from": "the Materials Project"}, {"formula": "AgAuZn2", "space_group": "Fm-3m", "share_of_atoms": 0.148, "formation_energy_eV_per_atom": -0.158, "structure_is_from": "the Materials Project"}, {"formula": "Ag2Zn", "space_group": "P-62m", "share_of_atoms": 0.111, "formation_energy_eV_per_atom": -0.038, "structure_is_from": "Alexandria"}], "energy_above_that_mixture_meV_per_atom": 51}, "structure": {"cell": {"a": 7.357, "b": 4.611, "c": 8.098, "beta": 96.29}, "sites": [["Ag", "2a", 0, 0, 0], ["Au", "4i", 0.3518, 0, 0.2258], ["Zn", "4i", 0.0109, 0, 0.3389], ["Zn", "4i", 0.3241, 0, 0.8867], ["Zn", "4i", 0.3261, 0, 0.5544]], "relaxed_in": "r²SCAN", "before_relaxation": {"source": "a calculated one from the Alexandria database", "space_group": "C2/m", "cell": {"a": 7.399, "b": 4.779, "c": 8.18, "beta": 98.02}, "sites": [["Ag", "2a", 0, 0, 0], ["Au", "4i", 0.3524, 0, 0.2242], ["Zn", "4i", 0.0096, 0, 0.3395], ["Zn", "4i", 0.3231, 0, 0.8844], ["Zn", "4i", 0.326, 0, 0.5532]]}}, "notes_on_the_results": {"notes": ["In a separate calculation of its elastic constants at 0 K, a strain lowered the structure's energy, so it came out mechanically unstable. These values are for it undistorted.", "No lower state came from starting with parallel spins."]}, "run_times": {"relaxation_and_ground_state": ["The learned potential PET-MAD, first guess at the structure, which DFT may not use (9 atoms): 11 s on 4 vCPUs (AMD EPYC).", "r²SCAN single point, 2 runs (9 atoms): 12 s (72 k-points, spin-polarised) and 12 s (256 k-points, light settings) on 4 vCPUs (AMD EPYC).", "r²SCAN single point, 3 runs (9 atoms): from 8 s (256 k-points, spin-polarised, light settings) to 11 s (720 k-points) on 16 vCPUs (AMD EPYC), summing to 27 s.", "r²SCAN relaxation (9 atoms, 288 k-points, 7 steps): 16 s on 16 vCPUs (AMD EPYC).", "r²SCAN single point with band energies (9 atoms, 324 k-points, bands at 458 k-points): 14 s on 16 vCPUs (AMD EPYC).", "r²SCAN single point with density of states (9 atoms, 147 k-points, 1,176-point k-mesh for the density of states): 10 s on 16 vCPUs (AMD EPYC).", "r²SCAN+SOC single point with density of states (9 atoms, 147 k-points, 1,176-point k-mesh for the density of states): 36 s on 16 vCPUs (AMD EPYC).", "Together these used 30 vCPU-minutes."]}}